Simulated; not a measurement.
{"formula": "FePt3", "space_group": "Pm-3m", "property": "relaxed structure and ground state", "method": {"name": "r²SCAN0", "program": "dft", "in_general": "The crystal is relaxed with density functional theory in a plane-wave PAW code, using r²SCAN0, a hybrid of r²SCAN with a quarter of exact exchange, with spin. DFT starts from a learned potential's guess (PET-MAD or PET-OMat) where that lies near the starting structure, and from the starting structure too where the guess goes far. A few collinear magnetic orders are tried wherever a moment survives, and the relaxation keeps the starting symmetry unless such an order lowers it. All this is at 0 K, for perfectly ordered crystals, without zero-point energy, spin–orbit coupling, a Hubbard U or long-range dispersion forces. Here r²SCAN relaxes each crystal first and searches its magnetic orders. r²SCAN0 then relaxes it again on a coarser k-mesh, and its energy is corrected to the usual mesh by the change that r²SCAN shows between the two. In HSE06, where we tested it, that leaves an error of about 2 meV per atom in an insulator, and up to 20 in a metal. Where both functionals give a crystal no moments and a gap of over 0.15 eV, and r²SCAN shows that the coarser mesh displaces its structure, that is corrected in the same way.", "caveats": ["In a magnetic alloy or element, r²SCAN0 has several states of the d orbitals, and one of lower symmetry may lie below this one. In our tests in HSE06 one did in four of eight such metals, by 0.04 to 0.21 eV per atom."]}, "notes": ["r²SCAN0 began from r²SCAN's result, and ran on a coarser k-mesh. Its energy is corrected to the usual mesh by the change that r²SCAN shows between the two, which in a metal leaves it uncertain by 5 to 20 meV per atom."], "caution": "Some of these results are doubtful; see the notes after them.", "values": {"volume_Å3_per_atom": 14.59, "density_g_per_cm3": 18.24, "formation_energy_eV_per_atom": -0.528, "band_gap_eV": 0.0, "magnetic_order": "ferromagnetic", "net_spin_moment_μB_per_formula_unit": 5.46, "largest_atomic_spin_moment_μB": 3.97}, "structure": {"cell": {"a": 3.879}, "sites": [["Fe", "1a", 0, 0, 0], ["Pt", "3c", 0, 0.5, 0.5]], "relaxed_in": "r²SCAN0", "starting_structure": "a measured one from the Crystallography Open Database", "before_relaxation": {"space_group": "Pm-3m", "cell": {"a": 3.864}, "sites": [["Fe", "1a", 0, 0, 0], ["Pt", "3c", 0, 0.5, 0.5]]}}, "measured": ["Measured at an unlisted temperature: a = 3.864 Å (The Canadian Mineralogist 13, 117, 1975; COD 9013737). The relaxed volume is 1.2% larger."], "notes_on_the_results": {"notes": ["Relaxed FePt₃: space group Pm-3m, 4 atoms in the primitive cell, 14.59 Å³ per atom, 18.24 g/cm³", "Neighbours: Fe has 12 Pt at 2.74 Å [cuboctahedron]. Pt has 4 Fe at 2.74 Å and 8 Pt at 2.74 Å [cuboctahedron]. The shortest Fe–Fe distance is 3.88 Å.", "Formation energy: −0.528 eV per atom, from ferromagnetic bcc Fe (space group Im-3m) and fcc Pt (space group Fm-3m, ferromagnetic in the lowest state that our search found in r²SCAN0, unlike the real metal).", "Magnetism: ferromagnetic, with a net moment of 5.46 μB per formula unit (μ₀M = 1.089 T). The moments within atomic spheres, whose radii are about 0.4 of each atom's shortest bond and so grow with it, are Fe 3.97, Pt 0.59 μB. r²SCAN puts a state with other moments lower, but this is the lowest that r²SCAN0 reached. In r²SCAN itself, the best order with opposed spins lies 36 meV per Fe below parallel spins.", "A second start, with a U on the open shells, didn't converge in at least one of the states that were compared. So a lower state may have been missed, which can lie 0.2 eV per atom below this one. In a magnetic alloy or element, r²SCAN0 has several states of the d orbitals, and one of lower symmetry may lie below this one. In our tests in HSE06 one did in four of eight such metals, by 0.04 to 0.21 eV per atom.", "r²SCAN had relaxed the crystal to 14.65 Å³ per atom.", "Band gap (r²SCAN0): none, so it is a metal."]}, "run_times": {"this_calculation": ["r²SCAN single point, 14 runs: from 3 s (4 atoms, 432 k-points, spin-polarised) to 18 s (8 atoms, 810 k-points, spin-polarised) on 4 vCPUs, summing to 2.0 min.", "r²SCAN single point, 3 runs (spin-polarised): from 13 s (16 atoms, 256 k-points, light settings) to 81 s (16 atoms, 864 k-points) on 16 vCPUs, summing to 2.0 min.", "r²SCAN relaxation (4 atoms, 686 k-points, spin-polarised, 5 steps): 7 s on 4 vCPUs (AMD EPYC).", "r²SCAN relaxation, 3 runs (spin-polarised, 5 steps): from 15 s (4 atoms, 3,456 k-points) to 44 s (8 atoms, 300 k-points) on 16 vCPUs, summing to 90 s.", "r²SCAN single point (4 atoms, 9×9×9 k-mesh, spin-polarised, light settings): 6 s on 4 vCPUs (AMD EPYC).", "r²SCAN0 single point, 3 runs (spin-polarised): from 77 s (4 atoms, 432 k-points) to 5.3 min (8 atoms, 216 k-points) on 16 vCPUs, summing to 8.6 min.", "r²SCAN0 single point, with its SCF unconverged, 2 runs (8 atoms, 216 k-points, spin-polarised): 5.2 min each on 16 vCPUs (Intel Xeon).", "r²SCAN0 relaxation, 2 runs (spin-polarised, 4 steps): 2.5 min (4 atoms, 432 k-points) and 16 min (8 atoms, 216 k-points) on 16 vCPUs (Intel Xeon).", "Together these used 11 vCPU-hours."]}}